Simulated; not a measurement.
{"formula": "KGaTe3", "space_group": "P1", "property": "band gap", "method": {"name": "HSE06, without phonons or spin–orbit coupling, but for the values that name the coupling", "program": "dft", "known_error": "In our tests on 150 semiconductors to which it gave 1 to 4 eV, HSE06 missed the measured gap by 0.3 eV on average, and was up to about 1 eV too narrow in ionic ones."}, "notes": ["HSE06's band edges were sought on its k-mesh, at points where the ground state's bands lie at or near their edges, and where its own levels pointed to a narrower gap. So a place that symmetry doesn't fix is usually taken from those bands, and is only rough.", "The change that spin–orbit coupling makes to the gap is from HSE06 made self-consistent with it.", "In our tests on 16 gaps under 4 eV, HSE06 with the coupling was 0.2 eV narrower than measured on average, and it can be 1 eV narrower in an ionic crystal.", "Coordinates of k are in the reciprocal axes of the conventional cell."], "structure": {"cell": {"a": 7.352, "b": 7.879, "c": 7.809, "alpha": 60.1, "beta": 75.02, "gamma": 86.83}, "sites": [["K", "1a", 0, 0, 0], ["K", "1a", 0.3565, 0.6208, 0.7067], ["Ga", "1a", 0.3511, 0.2445, 0.3665], ["Ga", "1a", 0.8267, 0.2677, 0.4543], ["Te", "1a", 0.0658, 1.0082, 0.4591], ["Te", "1a", 0.2819, 0.6125, 0.2565], ["Te", "1a", 0.4936, 0.0895, 0.6822], ["Te", "1a", 0.609, 0.2741, 0.0442], ["Te", "1a", 0.8433, 0.5176, 0.0696], ["Te", "1a", 0.9486, 0.4897, 0.5703]], "relaxed_in": "r²SCAN+rVV10", "starting_structure": "a calculated one from the Alexandria database"}, "values": {"band_gap_eV": 2.02, "gap_type": "indirect", "valence_top_at": "near k = (−0.04, 0.15, 0.01)", "conduction_bottom_at": "near k = (0.27, 0.37, 0.48)", "least_direct_gap_eV": 2.13, "least_direct_gap_at": "zone-boundary point k = (0, 0.5, 0)", "band_gap_with_spin_orbit_eV": 1.9, "least_direct_gap_with_spin_orbit_eV": 2.08}, "ground_state": {"method": "r²SCAN+rVV10", "program": "dft", "energy_above_hull_meV_per_atom": 48, "band_gap_eV": 1.5, "band_gap_with_spin_orbit_eV": 1.41, "magnetic_order": "none"}, "run_times": {"this_property": ["HSE06 single point with band energies (10 atoms, 48 k-points, bands at 7 k-points): 66 s on 32 vCPUs (Intel Xeon).", "HSE06 single point with band energies (10 atoms, 12 k-points, bands at 3 k-points): 27 s on 16 vCPUs (Intel Xeon).", "HSE06+SOC single point with band energies (10 atoms, 12 k-points, bands at 3 k-points): 46 s on 32 vCPUs (AMD EPYC).", "Together these used 67 vCPU-minutes."]}}